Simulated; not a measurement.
{"fragment": "CHOH", "formula": "CH2O", "covered_by": "F*, 12 in the cell, or 11.8 a nm²", "face": "Ru(0001)", "about": "Part of a network of reactions for the thermal atomic layer deposition of Ru on itself. The slab was cut from the crystal at rev-vdW-DF2's lattice (a = 2.711, c = 4.276 Å), and is 6.4 Å thick, with its lowest 50% of atoms held. In rev-vdW-DF2's tests of this slab with Cl, CO and an adatom, a finer k-mesh than the energies' moved an energy of adsorption by up to 0.01 eV (0.5%), a wider cell (where the site was the same) by 0.01 eV (0.6%), and more held layers by 0.07 eV (3.3%), where the percentages are of those energies' mean size.", "method": "Plane-wave PAW DFT in our DFT code. rev-vdW-DF2 made the structures and vibrations, from starts that learned potentials proposed, and r²SCAN+rVV10, optB88-vdW and RPBE are single points on those structures. optB88-vdW is close kin to rev-vdW-DF2, so their agreement shows little. RPBE has no dispersion, so it binds large fragments too weakly, to the slab and to each other. A star marks what is adsorbed. Energies are electronic, with no zero-point energy unless they say so. PET-MAD ran with D3 dispersion. The slab is Ru64, with its lowest 32 atoms held, in a cell of 1.02 nm² by 22.5 Å, with a dipole correction. Its k-mesh is 2×2 shifted for structures and 3×3 shifted for energies, which are extrapolated from a Gaussian smearing of 0.2 eV. Each energy had a search for lower electronic states. rev-vdW-DF2's also tested for a magnet, and the other methods have spin only where it found one. In a bond or a structure the slab's atoms are marked (s) and the layer's (l), and z is from the slab's highest atom under the layer alone. Atoms count as bonded within 1.22 times the sum of their covalent radii plus 0.1 Å, and hollows of different stacking aren't told apart. Wavenumbers are with the slab held still, so by the reduced mass the stretch of a bond to one of its atoms is too low, by up to about half where that atom is much the lighter. The layer is held still too, so the stretch of a heavy atom's bond to one of its light atoms can be several times too low. The layer's copies are spectators, and whatever the equation names is added to them. Every structure has that same count, which stay whole on the slab but are arranged anew, and its energy is taken against the layer alone, as its own search arranged it, which needn't be the lowest way. What is added can squeeze the spectators into the rest of a small cell, which can cost more than on a wide face at this coverage. Only a metal atom that is added, bare or in a complex, may bond to spectators, and not if one of its ligands is their like. Any other bond to one counts as another species, and so as another step. Whether such a layer would form, or last at a process's temperature, isn't tested here.", "the_layer_alone_in_rev-vdW-DF2": {"copies_by_their_bonds": {"F to 3 Ru": 8, "F to 1 Ru": 4}}, "known_errors": ["Against 9 binding energies of H, O and small molecules on Ru, Rh and Ir, derived from measurements, the mean absolute error was 0.33 eV (29% of the mean size) in rev-vdW-DF2, 0.49 (43%) in r²SCAN+rVV10, 0.33 (29%) in optB88-vdW and 0.29 (25%) in RPBE. In rev-vdW-DF2, all of them were too strong. RPBE's error is mostly that of NH₃ and two alkanes, which it binds too weakly or not at all. In rev-vdW-DF2, 7 differences between them of over 0.2 eV (0.61 on average) were 25% off, and 100% had the right sign. So rev-vdW-DF2 missed our pass mark (0.2 eV and 25%, with differences under 50% off and 85% right in sign). Trends between faces are barely tested. No measured case had a halogen, a precursor or a large ligand, or was on Mo or a compound.", "That check is of clean faces. Among spectators only two values were checked, water's binding among O on Ru and CO's barrier to burning among O on Rh (with 0.44 of a layer, against the measured 0.5), and the mean absolute error was 0.18 eV (20% of the mean size) in rev-vdW-DF2, 0.33 (37%) in r²SCAN+rVV10, 0.18 (21%) in optB88-vdW and 0.27 (30%) in RPBE. These are too few for a pass.", "A lower arrangement may exist. A fragment that is no step's reactant has seldom had such a start.", "Of 161 random states and tops on covered faces, a search twice as long from another seed found one lower by over 0.1 eV for 29 (18%), by 1.12 eV at most, and only a higher one for 25. It found one for 1 of the 2 that had none.", "In 14 random cases with no spin in the narrower cells, VASP's r²SCAN+rVV10 gave the saddles' heights over their two ends within 0.008 eV of this program's on average (1.0% of their mean size), and 0.04 eV at worst."], "search": "The learned potential PET-MAD relaxed 72 starts, and then 32 changes to the lowest. Some were set aside, as a spectator rose out of contact with the slab (13 starts); it bonded to a spectator (11 starts); it broke up (1 start). Another learned potential relaxed the lowest again. DFT relaxed 5 of the proposed structures.", "reaction": "CH4(g) + H2O(g) → CHOH* + 2 H2(g)", "its_energy_eV": {"covered": {"rev-vdW-DF2": 1.34, "r²SCAN+rVV10": 1.31, "optB88-vdW": 1.34, "RPBE": 2.35, "range": "1.04 eV, 66% of their mean size (0.03 eV without RPBE)", "signs": "agree"}, "clean": {"rev-vdW-DF2": 1.15, "r²SCAN+rVV10": 1.19, "optB88-vdW": 1.17, "RPBE": 1.98}}, "rise_from_the_clean_face_eV": {"rev-vdW-DF2": 0.2, "r²SCAN+rVV10": 0.12, "optB88-vdW": 0.17, "RPBE": 0.37, "range": "0.25 eV, 116% of their mean size (0.08 eV without RPBE)", "signs": "agree"}, "in_rev-vdW-DF2": {"bonded": "C to 1 Ru", "bonded_on_the_clean_face": "C to 2 Ru; O to 1 Ru", "bonds_to_the_slab_Å": {"C1–Ru(s)": [2.08]}, "own_bonds_Å": {"C1–H2": 1.1, "C1–O3": 1.26, "O3–H4": 1.05}, "bader_charge_e": 0.43, "bader_charges_e": {"C1": 0.69, "H2": 0.19, "O3": -1.1, "H4": 0.66}, "work_function_eV": {"the_layer_alone": 7.5, "with_it": 7.08}, "wavenumbers_cm-1": "118 251 309 323 480 809 1088 1263 1420 1486 2385 2958", "to_the_nearest_spectators_Å": ["H4–F(l) 1.38", "H2–F(l) 1.92", "C1–F(l) 2.36"], "structure_Å": "C1 0.00 0.00 2.05; H2 -0.43 -0.93 2.46; O3 0.34 0.83 2.94; H4 0.85 1.66 2.57; Ru(s) 0.21 0.01 -0.02; F(l) 1.66 2.58 1.92; F(l) -1.20 -2.59 1.87; F(l) -2.34 0.23 1.89"}, "doubts": ["Some of these results are doubtful; see the notes after them."], "notes_on_the_results": {"doubts": ["In rev-vdW-DF2 1 of 4 starts of CHOH* on the clean face didn't stay as they were. The lowest of those became COH* + H*, 0.90 eV below the given state, which may be short-lived."]}, "run_times": ["a search for a fragment's layers with the learned potential PET-MAD (88 atoms): 1,569 s on 16 vCPUs (AMD EPYC).", "anneals by molecular dynamics, and relaxations with a learned potential, and not DFT (76 atoms): 120 s on one shared H100.", "relaxations with a learned potential, and not DFT, 2 runs (76 to 80 atoms): 1 to 2 s each on one shared H100.", "rev-vdW-DF2 relaxation of a slab in our DFT code, 9 runs (76 to 80 atoms): 44 to 169 s each on 16 vCPUs (AMD EPYC, Intel Xeon).", "rev-vdW-DF2 single point on a slab in our DFT code, with a search for lower electronic states, 4 runs (76 to 80 atoms): 32 to 508 s each on 16 vCPUs (AMD EPYC, Intel Xeon).", "a search for a fragment's poses with the learned potential PET-MAD (68 atoms): 105 s on 16 vCPUs (AMD EPYC).", "a search for a fragment's poses among spectators with the learned potential PET-MAD (80 atoms): 412 s on 16 vCPUs (AMD EPYC).", "r²SCAN+rVV10 single point on a slab in our DFT code, with a search for lower electronic states, 2 runs (76 to 80 atoms): 122 to 154 s each on 16 vCPUs (AMD EPYC).", "optB88-vdW single point on a slab in our DFT code, with a search for lower electronic states, 2 runs (76 to 80 atoms): 39 to 99 s each on 16 vCPUs (AMD EPYC, Intel Xeon).", "RPBE single point on a slab in our DFT code, with a search for lower electronic states, 2 runs (76 to 80 atoms): 35 to 56 s each on 16 vCPUs (AMD EPYC).", "rev-vdW-DF2 force constants of an adsorbate by finite differences in our DFT code (80 atoms): 395 s on 16 vCPUs (AMD EPYC)."]}